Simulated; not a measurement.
{"formula": "Li2B2Se5", "space_group": "C2/c", "property": "electric field gradients and quadrupole couplings", "method": {"name": "r²SCAN", "program": "dft", "known_error": "In our tests on 74 crystals, 83 quadrupole couplings of various elements lay typically 10% from the measured ones, and within 25% four times in five, though small ones can be far off."}, "notes": ["The gradients are for atoms at rest. Vzz is the tensor's principal value of largest size. A coupling is the size of eQVzz/h, for the isotope's tabulated quadrupole moment Q (Stone, IAEA, INDC(NDS)-0833, 2021). A site's number counts its element's sites in the structure's order.", "The remaining notes are on the crystal's structure and ground state.", "The gap in r²SCAN is typically 20 to 30% too narrow, by our tests."], "caution": "Some of these results are doubtful; see the notes after them.", "values": {"sites": {"Li": {"Vzz_1e21_V_per_m2": 0.071, "asymmetry": 0.11, "isotope": "7Li", "quadrupole_coupling_size_MHz": 0.069, "highest_NQR_line_MHz": 0.034}, "B": {"Vzz_1e21_V_per_m2": 0.22, "asymmetry": 0.68, "Vzz_axis": "at 74° to its shortest bond (to Se)", "isotope": "11B", "quadrupole_coupling_size_MHz": 0.215, "highest_NQR_line_MHz": 0.116}, "Se1": {"Vzz_1e21_V_per_m2": -28.3, "asymmetry": 0.95}, "Se2": {"Vzz_1e21_V_per_m2": 47.9, "asymmetry": 0.92}, "Se3": {"Vzz_1e21_V_per_m2": -30.1, "asymmetry": 0.79}}}, "structure": {"cell": {"a": 10.71, "b": 5.333, "c": 12.472, "beta": 109.99}, "sites": [["Li", "8f", 0.1237, 0.0207, 0.4323], ["B", "8f", 0.141, 0.4475, 0.7077], ["Se", "4e", 0, 0.7543, 0.25], ["Se", "8f", 0.0655, 0.3384, 0.061], ["Se", "8f", 0.245, 0.3195, 0.3391]], "relaxed_in": "r²SCAN", "starting_structure": "a measured one from the Crystallography Open Database"}, "ground_state": {"method": "r²SCAN", "program": "dft", "energy_above_hull_meV_per_atom": 0, "magnetic_order": "none"}, "notes_on_the_results": {"notes": ["By Löwdin's projections, B's p orbital along the axis of Vzz holds 0.76 electrons, and the two across it 0.80 each on average. These counts move charge from anions to cations, so they compare only between sites with like neighbours, and to about 0.03 electron. In our tests an imbalance of under 0.2 electron followed the gradient poorly.", "Where the asymmetry is near 1, Vzz's sign and axis say little."]}, "run_times": {"this_property": ["r²SCAN single point with electric field gradients (18 atoms, 128 k-points): 11 s on 16 vCPUs (AMD EPYC).", "r²SCAN single point (18 atoms, 128 k-points): 14 s on 16 vCPUs (AMD EPYC).", "Together these used 6.7 vCPU-minutes."]}}